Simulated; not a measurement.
{"reaction": "In(OiPr)3 → InH(OiPr)2 + Me2CO", "what": "β-Hydride elimination from OiPr in triisopropoxoindium, in the gas", "ligands": {"OiPr": "isopropoxo"}, "about": "Each species is calculated as one uncharged molecule in vacuum, in its lowest form found, whatever its form in a real solid, liquid or vapour. Molecules are chosen to fill series, and some have never been made.", "series": ["β-Hydride elimination from OiPr in M(OiPr)3, in the gas", "β-Hydride elimination from X in InX3, in the gas", "β-Hydride elimination from OiPr in In(OiPr)Z2, in the gas"], "method": {"program": "The DFT code, in Gaussian basis sets, with all electrons and scalar relativity (X2C).", "structures": "Shapes, conformers and spins were searched with the learned potential OrbMol-v2. The lowest few of each spin were then relaxed in PBE0-D3(BJ), which also gave the harmonic vibrations. That used x2c-TZVPPall on C and H, and the energies' basis on other atoms.", "energies": "Single points on those structures, each with a search for lower electronic states, in x2c-TZVPPall (quadruple zeta from K on) with added diffuse functions, and with no counterpoise correction. Open shells are unrestricted, and so is a singlet where that lowers it. Each species has the spin that is lowest in ωB97M-V, which is the main method. ωB97M(2) is a double hybrid.", "CCSD(T)": "On restricted Hartree–Fock orbitals, in x2c-TZVPPall, plus MP2's change on going to x2c-QZVPPall with added diffuse functions. Hf to Hg instead have cc-pwCVTZ-PP and cc-pwCVQZ-PP, with core potentials. The valence is correlated, with any shells just under it, and the rest is frozen. It isn't extrapolated to a complete basis.", "thermal_terms": "An ideal gas at 1 bar, of rigid rotors with PBE0-D3(BJ)'s unscaled harmonic vibrations. The entropy of modes under about 100 cm⁻¹ is damped by Grimme's formula. Only one conformer counts, so entropies and free energies of floppy molecules are rough. All the methods share these terms, and the spin–orbit shift.", "charges_and_bond_orders": "Intrinsic charges and spin populations come from the DFT code's own form of intrinsic atomic orbitals, and bond orders are Wiberg–Mayer indices in similar orbitals.", "spin_orbit_coupling": "Its shift is that of self-consistent two-component PBE0, in a triple-zeta basis with spin–orbit core potentials on heavy atoms. A light degenerate radical has its first-order lowering instead, and a free F, Cl or Br atom has its hydride's shift plus that lowering (an atom's from the DFT code's built-in PBE atom)."}, "check_against_measurements": "This kind of step is unchecked, as the check had no such case. On 16 measured enthalpies of reductive elimination (of H2, CH4, SiH4 or a halogen, mostly from groups 13 and 14), ωB97M-V is off by a mean of 11 kJ/mol (3.7%), and passes the marks that were set beforehand.", "check_of_the_search": "Of 139 random reactions that were searched again, with 2.5 times the effort and other random starts, 0 of 263 species and 2 of 32 saddles came out over 4 kJ/mol lower. The largest fall in a barrier was 41 kJ/mol (13%). The reaction enthalpies moved by a mean of 0.1 kJ/mol (0.04%). That leaves out 1 whose repeat hadn't ended.", "products_less_reactants": {"enthalpy_at_298_K_kJ_per_mol": {"ωB97M-V": 68.5, "PBE0-D3(BJ)": 72.5, "r²SCAN-D4": 74.8, "ωB97M(2)": 74.8, "CCSD(T)": 77.4}, "agreement": "The 5 values agree on its sign. They span 9 kJ/mol, or 13% of ωB97M-V's.", "its_parts_kJ_per_mol": {"ωB97M-V electronic energy": 88.2, "spin–orbit shift": -0.2, "PBE0-D3(BJ) zero-point energy": -21.9, "heating to 298 K": 2.4}, "PBE0-D3(BJ)_entropy_at_298_K_J_per_mol_K": 209, "ωB97M-V_Gibbs_energy_at_1_bar_kJ_per_mol": {"298 K": 6, "500 K": -39, "700 K": -83}, "D3(BJ)_dispersion's_part_of_PBE0's_value_kJ_per_mol": 15.3}, "barrier": {"path": "One step, in the reactant's spin, in which a hydrogen moves from the ligand's β carbon to the centre, through a four-membered ring. No other mechanism was searched, and one may be faster.", "search": "It's the lowest found in 48 tries with the learned potential OrbMol-v2, refined in PBE0-D3(BJ). It was followed downhill to both sides in PBE0-D3(BJ) too.", "check_against_measurements": "This reaction counts as unchecked, as the check had too few cases like it. A check on 9 measured activation energies (of β-hydride elimination from alkyls of B, Al and Ga, and of the decay of SiH4, Si2H6 and GeH4) missed its marks, as only 5 gave a saddle in PBE0. With ωB97M-V added for such saddles, 9 of the same cases give one, and ωB97M-V is off by a mean of 10 kJ/mol (6.3%), and most on Si2H6, whose saddle lies under its products. Its changes between like molecules are 83% off, and too few are clear for a verdict.", "from_the_separate_reactants_to_the_saddle_without_tunnelling": {"enthalpy_at_298_K_kJ_per_mol": {"ωB97M-V": 118.8, "PBE0-D3(BJ)": 114.9, "r²SCAN-D4": 107.1, "ωB97M(2)": 124.0, "CCSD(T)": 125.4}, "agreement": "The 5 values agree on its sign. They span 18 kJ/mol, or 15% of ωB97M-V's.", "its_parts_kJ_per_mol": {"ωB97M-V electronic energy": 136.0, "spin–orbit shift": 0.1, "PBE0-D3(BJ) zero-point energy": -16.8, "heating to 298 K": -0.5}, "PBE0-D3(BJ)_entropy_at_298_K_J_per_mol_K": 11, "ωB97M-V_Gibbs_energy_at_1_bar_kJ_per_mol": {"298 K": 115, "500 K": 112, "700 K": 107}, "D3(BJ)_dispersion's_part_of_PBE0's_value_kJ_per_mol": -2.2}, "saddle_in_PBE0-D3(BJ)": {"imaginary_wavenumber_cm⁻¹": 741, "breaking": [{"bond": "C–H", "length_Å": 1.615, "order": 0.33}, {"bond": "In–O", "length_Å": 2.187, "order": 0.36}], "forming": [{"bond": "In–H", "length_Å": 1.87, "order": 0.45}], "moving_hydrogen's_intrinsic_charge_e": -0.16, "centre's_intrinsic_charge_e": 1.19, "atoms_Å": "In 0.000 0.000 0.000; C 1.266 -3.171 -0.831; C 0.585 -2.286 -1.857; C 1.584 -1.468 -2.654; O -0.401 -1.473 -1.266; H 1.972 -3.857 -1.306; H 1.813 -2.565 -0.102; H 0.525 -3.761 -0.289; H 0.038 -2.929 -2.561; H 2.159 -0.814 -1.989; H 2.294 -2.109 -3.181; H 1.071 -0.843 -3.386; C 1.940 1.863 1.929; C 2.179 0.621 1.112; C 3.550 0.477 0.516; O 1.562 -0.460 1.460; H 2.503 1.737 2.860; H 0.884 1.964 2.179; H 2.294 2.761 1.425; H 1.457 1.149 -0.233; H 4.229 0.252 1.346; H 3.585 -0.360 -0.179; H 3.888 1.390 0.029; C -3.398 0.327 -0.192; C -2.668 0.479 1.131; C -2.586 -0.840 1.877; O -1.392 1.052 0.953; H -4.418 -0.035 -0.045; H -2.878 -0.394 -0.833; H -3.443 1.285 -0.713; H -3.222 1.195 1.754; H -3.578 -1.233 2.110; H -2.031 -0.719 2.808; H -2.077 -1.593 1.262"}}, "rates": {"method": "Transition-state theory for this one path, with no tunnelling or recrossing. It's capped where the step or its reverse would outrun the collisions of hard spheres 5 Å across. It's the forward rate alone, in the high-pressure limit, so a small molecule at a reactor's pressure can be far slower, and a surface far faster. The rates aren't checked against measurements, and an error of 10 kJ/mol changes one 8-fold at 300 °C. The methods share their entropies, whose error can be tenfold too, and isn't in the spread.", "200 °C": {"log10_of_the_rate_per_s": {"ωB97M-V": 0.6, "PBE0-D3(BJ)": 1.0, "r²SCAN-D4": 1.9, "ωB97M(2)": 0.0, "CCSD(T)": -0.1}, "spread_across_methods_in_powers_of_ten": 2.0, "in_ωB97M-V": {"set_by": "the saddle", "ΔH_kJ_per_mol": 119, "log10_of_the_prefactor_of_exp(−ΔH/RT)_per_s": 13.7}}, "300 °C": {"log10_of_the_rate_per_s": {"ωB97M-V": 3.0, "PBE0-D3(BJ)": 3.4, "r²SCAN-D4": 4.1, "ωB97M(2)": 2.6, "CCSD(T)": 2.4}, "spread_across_methods_in_powers_of_ten": 1.7, "in_ωB97M-V": {"set_by": "the saddle", "ΔH_kJ_per_mol": 119, "log10_of_the_prefactor_of_exp(−ΔH/RT)_per_s": 13.9}}, "400 °C": {"log10_of_the_rate_per_s": {"ωB97M-V": 4.8, "PBE0-D3(BJ)": 5.1, "r²SCAN-D4": 5.7, "ωB97M(2)": 4.4, "CCSD(T)": 4.2}, "spread_across_methods_in_powers_of_ten": 1.4, "in_ωB97M-V": {"set_by": "the saddle", "ΔH_kJ_per_mol": 119, "log10_of_the_prefactor_of_exp(−ΔH/RT)_per_s": 14.0}}}, "species": [{"species": "In(OiPr)3", "name": "triisopropoxoindium", "formula": "C9H21InO3", "spin": "singlet", "starts_relaxed": {"by the learned potential": 52, "by DFT, until clearly higher": 2}, "in_PBE0-D3(BJ)": {"bonds_to_the_centre": [{"ligand": "OiPr", "count": 3, "distances_Å": {"In–O": 1.983}, "bond_order": 0.78, "relaxed_force_constant_N_per_m": 283, "ligand's_intrinsic_charge_e": -0.42}], "angles_degrees": {"O–In–O": [120]}, "centre's_charge_e": {"intrinsic": 1.27, "Bader": 1.8}, "dipole_moment_D": 0.01, "highest_filled_level_eV": -7.49, "orbital_gap_eV": 6.14, "zero_point_energy_kJ_per_mol": 769.6, "entropy_at_298_K_J_per_mol_K": 569, "strongest_harmonic_infrared_bands_[cm⁻¹,km/mol]": [[999, 261], [1162, 266], [1194, 184], [3106, 197], [3129, 127]], "atoms_Å": "In 0.000 0.000 0.000; C 1.329 -3.043 -0.688; C 0.303 -2.447 -1.635; C 0.963 -1.694 -2.774; O -0.620 -1.630 -0.944; H 1.983 -3.749 -1.203; H 1.962 -2.252 -0.270; H 0.832 -3.567 0.130; H -0.297 -3.264 -2.058; H 1.593 -0.887 -2.380; H 1.604 -2.350 -3.367; H 0.208 -1.262 -3.433; C 1.752 2.902 0.066; C 2.370 1.647 0.652; C 2.124 1.545 2.145; O 1.921 0.489 -0.023; H 0.671 2.913 0.248; H 1.929 2.948 -1.010; H 2.170 3.802 0.522; H 3.454 1.678 0.478; H 1.047 1.540 2.352; H 2.564 0.629 2.542; H 2.557 2.395 2.679; C -3.267 0.808 -0.405; C -2.671 0.797 0.991; C -2.893 -0.534 1.685; O -1.301 1.142 0.967; H -4.345 0.635 -0.378; H -2.821 0.013 -1.013; H -3.084 1.768 -0.889; H -3.156 1.585 1.583; H -3.958 -0.756 1.788; H -2.445 -0.524 2.679; H -2.443 -1.345 1.101"}}, {"species": "InH(OiPr)2", "name": "hydridodiisopropoxoindium", "formula": "C6H15InO2", "spin": "singlet", "starts_relaxed": {"by the learned potential": 32, "by DFT, until clearly higher": 3}, "in_PBE0-D3(BJ)": {"bonds_to_the_centre": [{"ligand": "H", "count": 1, "distances_Å": {"In–H": 1.699}, "bond_order": 0.91, "relaxed_force_constant_N_per_m": 204, "ligand's_intrinsic_charge_e": -0.16}, {"ligand": "OiPr", "count": 1, "distances_Å": {"In–O": 1.975}, "bond_order": 0.83, "relaxed_force_constant_N_per_m": 294, "ligand's_intrinsic_charge_e": -0.44}, {"ligand": "OiPr", "count": 1, "distances_Å": {"In–O": 1.991}, "bond_order": 0.74, "relaxed_force_constant_N_per_m": 273, "ligand's_intrinsic_charge_e": -0.48}], "angles_degrees": {"H–In–O": [123, 125], "O–In–O": [112]}, "centre's_charge_e": {"intrinsic": 1.08, "Bader": 1.56}, "dipole_moment_D": 1.5, "highest_filled_level_eV": -7.33, "orbital_gap_eV": 6.22, "zero_point_energy_kJ_per_mol": 528.2, "entropy_at_298_K_J_per_mol_K": 483, "strongest_harmonic_infrared_bands_[cm⁻¹,km/mol]": [[412, 153], [1006, 169], [1160, 190], [1876, 116], [3126, 99]], "atoms_Å": "In 0.000 0.000 0.000; H -1.338 0.947 -0.446; C 1.438 -2.996 0.934; C 1.118 -1.948 1.985; C 2.329 -1.093 2.311; O 0.014 -1.154 1.602; H 2.226 -3.671 1.277; H 1.788 -2.513 0.016; H 0.551 -3.590 0.708; H 0.799 -2.463 2.901; H 2.686 -0.586 1.409; H 3.148 -1.701 2.701; H 2.071 -0.344 3.062; C 3.418 0.595 -2.500; C 1.928 0.526 -2.229; C 1.204 -0.276 -3.298; O 1.745 -0.053 -0.957; H 3.918 1.170 -1.721; H 3.841 -0.412 -2.506; H 3.622 1.064 -3.465; H 1.531 1.554 -2.245; H 1.358 0.150 -4.292; H 1.568 -1.306 -3.300; H 0.126 -0.294 -3.110"}}, {"species": "Me2CO", "name": "acetone", "formula": "C3H6O", "smiles": "CC(C)=O", "spin": "singlet"}], "run_times": ["search over shapes, conformers and spins, with the learned potential OrbMol-v2, 3 runs (10 to 34 atoms): 17 to 464 s each on 4 vCPUs (AMD EPYC, Intel Xeon).", "PBE0-D3(BJ) relaxations and vibrations, in the DFT code (34 atoms): 396 s on 16 vCPUs (AMD EPYC).", "single points in four functionals, with PBE0's charges and bond orders, in the DFT code, 2 runs (34 atoms): 216 to 230 s each on 16 vCPUs (AMD EPYC).", "PBE0-D3(BJ) relaxations and vibrations, in the DFT code (24 atoms): 480 s on 8 vCPUs (AMD EPYC).", "single points in four functionals, with PBE0's charges and bond orders, in the DFT code (24 atoms): 145 s on 8 vCPUs (AMD EPYC).", "PBE0-D3(BJ) relaxations and vibrations, in the DFT code (10 atoms): 15 s on 4 vCPUs (AMD EPYC).", "single points in four functionals, with PBE0's charges and bond orders, in the DFT code (10 atoms): 29 s on 4 vCPUs (AMD EPYC).", "PBE0 single points without and with spin–orbit coupling, in the DFT code, 2 runs (34 atoms): 25 to 30 s each on 16 vCPUs (AMD EPYC).", "CCSD(T) in a triple-zeta basis, and MP2 in a quadruple-zeta one, in the DFT code, 3 runs (24 to 34 atoms): 23 to 71 s each on one H200.", "PBE0 single points without and with spin–orbit coupling, in the DFT code (24 atoms): 26 s on 8 vCPUs (AMD EPYC).", "PBE0 single points without and with spin–orbit coupling, in the DFT code (10 atoms): 5 s on 4 vCPUs (AMD EPYC).", "CCSD(T) in a triple-zeta basis, and MP2 in a quadruple-zeta one, in the DFT code (10 atoms): 11 s on 8 vCPUs (AMD EPYC).", "search for the saddle point, with the learned potential OrbMol-v2 (34 atoms): 1,016 s on 4 vCPUs (AMD EPYC).", "PBE0-D3(BJ) saddle search and vibrations, in the DFT code (34 atoms): 798 s on 16 vCPUs (AMD EPYC)."]}